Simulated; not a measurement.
{"series": "Loss of X from ZrFX3 as a radical, in the gas", "what_changes": "the ligand X", "about": "These values are gathered from the members' own records, and the series may have further members that aren't given here. A pair of members is compared in the methods that have both. The methods disagree on it if two put it in opposite orders, each by more than any stated margin, and it's otherwise too close to tell if one is within that margin. Signs are counted likewise. A percentage is null where the mean size is within the margin. Agreement between methods doesn't show that they're right.", "quantities": [{"quantity": "the reaction's enthalpy at 298 K, in kJ/mol", "methods_and_checks": ["Single points, in Gaussian bases, on PBE0-D3(BJ) structures, with shared vibrational and spin–orbit terms. CCSD(T) is in a triple-zeta basis, with MP2's correction to quadruple zeta. A member may never have been made. The check that follows covers only the members that are marked as within it. On 30 measured transition metals' bond enthalpies (nearly all to F, Cl or methyl, and none of them to Zr or Hf), ωB97M-V is off by a mean of 18 kJ/mol (4.8%), and passes the marks that were set beforehand."], "members": [{"member": "ZrFCl3 (X = Cl)", "ωB97M-V": 479.0, "PBE0-D3(BJ)": 477.7, "r²SCAN-D4": 485.8, "ωB97M(2)": 477.7, "CCSD(T)": 474.7}, {"member": "ZrF(NMe2)3 (X = NMe2, dimethylamido)", "ωB97M-V": 367.5, "PBE0-D3(BJ)": 351.2, "r²SCAN-D4": 341.6, "ωB97M(2)": 371.2, "CCSD(T)": 372.1}, {"member": "ZrF(OH)3 (X = OH, hydroxo)", "ωB97M-V": 526.6, "PBE0-D3(BJ)": 511.6, "r²SCAN-D4": 513.7, "ωB97M(2)": 525.5, "CCSD(T)": 525.8}, {"member": "ZrF(OMe)3 (X = OMe, methoxo)", "ωB97M-V": 472.2, "PBE0-D3(BJ)": 455.3, "r²SCAN-D4": 451.9, "ωB97M(2)": 476.0, "CCSD(T)": 481.3}], "agreement": {"margin": 4.0, "all methods": {"on_each_member's_sign": {"agree": 4, "disagree": 0}, "on_each_pair's_order": {"agree": 5, "disagree": 1}}, "PBE0-D3(BJ) against ωB97M-V": {"on_each_member's_sign": {"agree": 4, "disagree": 0}, "on_each_pair's_order": {"agree": 6, "disagree": 0}, "mean_difference": -12.4, "mean_absolute_difference_as_percent_of_the_mean_size": 2.7, "mean_absolute_difference_in_changes_between_members_as_percent_of_their_mean_size": 9.9}, "r²SCAN-D4 against ωB97M-V": {"on_each_member's_sign": {"agree": 4, "disagree": 0}, "on_each_pair's_order": {"agree": 6, "disagree": 0}, "mean_difference": -13.1, "mean_absolute_difference_as_percent_of_the_mean_size": 3.6, "mean_absolute_difference_in_changes_between_members_as_percent_of_their_mean_size": 21.8}, "ωB97M(2) against ωB97M-V": {"on_each_member's_sign": {"agree": 4, "disagree": 0}, "on_each_pair's_order": {"agree": 5, "disagree": 0, "too_close_to_tell": 1}, "mean_difference": 1.27, "mean_absolute_difference_as_percent_of_the_mean_size": 0.5, "mean_absolute_difference_in_changes_between_members_as_percent_of_their_mean_size": 4.2}, "CCSD(T) against ωB97M-V": {"on_each_member's_sign": {"agree": 4, "disagree": 0}, "on_each_pair's_order": {"agree": 5, "disagree": 1}, "mean_difference": 2.15, "mean_absolute_difference_as_percent_of_the_mean_size": 1.0, "mean_absolute_difference_in_changes_between_members_as_percent_of_their_mean_size": 9.4}}}, {"quantity": "the length of the bond that breaks, in Å", "methods_and_checks": ["Relaxed in PBE0-D3(BJ), in the DFT code. On 33 measured gas-phase bond lengths, PBE0-D3(BJ) is off by a mean of 0.009 Å (0.5%), and passes the marks that were set beforehand."], "members": [{"member": "ZrFCl3 (X = Cl)", "PBE0-D3(BJ)": 2.324}, {"member": "ZrF(NMe2)3 (X = NMe2, dimethylamido)", "PBE0-D3(BJ)": 2.033}, {"member": "ZrF(OH)3 (X = OH, hydroxo)", "PBE0-D3(BJ)": 1.921}, {"member": "ZrF(OMe)3 (X = OMe, methoxo)", "PBE0-D3(BJ)": 1.916}]}]}